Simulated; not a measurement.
{"formula": "C28H37N3O9", "space_group": "P1", "property": "Bader charges", "method": {"name": "r²SCAN+rVV10, with Bader's analysis of the density", "program": "our DFT code", "known_error": "In our tests on over 100 crystals, our DFT code's and VASP's mean charges of an element differed by 0.01 e in the median, and by about 0.3 e at most, in perchlorates, where our DFT code's match a calculation with all the electrons."}, "notes": ["Sites are numbered by element in the order of the structure's list, and are given only where an element's atoms differ by 0.05 e or more.", "A Bader charge is not an oxidation state: in a salt it's usually smaller, and in an alloy it also counts how the atoms share the space.", "Our own script averages the atoms' charges, and gives any maximum of the density on a bond between two like atoms of a non-metal or metalloid to those atoms.", "The remaining notes are on the crystal's structure and ground state.", "In a crystal of molecules, the gap in r²SCAN+rVV10 was typically 35 to 45% narrower than by G₀W₀ in our tests."], "structure": {"cell": {"a": 7.338, "b": 7.738, "c": 11.845, "alpha": 78.87, "beta": 74.18, "gamma": 89.33}, "sites": [["C", "1a", 0, 0, 0], ["C", "1a", 0.0033, 0.3502, 0.3271], ["C", "1a", 0.1231, 0.0067, 0.3334], ["C", "1a", 0.1399, 0.2725, 0.6866], ["C", "1a", 0.1345, 0.3065, 0.2279], ["C", "1a", 0.1737, 0.4309, 0.6057], ["C", "1a", 0.2021, 0.1357, 0.2298], ["C", "1a", 0.2304, 0.1222, 0.6559], ["C", "1a", 0.2989, 0.4392, 0.4923], ["C", "1a", 0.3549, 0.1241, 0.5437], ["C", "1a", 0.3902, 0.2859, 0.4592], ["C", "1a", 0.4219, 0.3801, 0.8478], ["C", "1a", 0.4441, 0.9546, 0.52], ["C", "1a", 0.4602, 0.9543, 0.1384], ["C", "1a", 0.4878, 0.8582, 0.0313], ["C", "1a", 0.5127, 0.3055, 0.3368], ["C", "1a", 0.5817, 0.4079, 0.7328], ["C", "1a", 0.6305, 0.878, 0.7718], ["C", "1a", 0.6641, -0.0019, 0.1431], ["C", "1a", 0.6881, 0.1698, 0.1815], ["C", "1a", 0.7046, 0.8418, 0.9795], ["C", "1a", 0.7753, 0.8493, 0.842], ["C", "1a", 0.7885, 0.0005, 0.0137], ["C", "1a", 0.8238, 0.5871, 0.4324], ["C", "1a", 0.8583, 0.5853, 0.9375], ["C", "1a", 0.9318, 0.2217, 0.4307], ["C", "1a", 0.9468, 0.5353, 0.3217], ["C", "1a", 0.9919, 0.0508, 0.4311], ["H", "1a", 0.0372, 0.8994, 0.0671], ["H", "1a", 0.0506, 0.1281, 0.0076], ["H", "1a", 0.0444, 0.2672, 0.775], ["H", "1a", 0.0768, 0.9751, 0.9121], ["H", "1a", 0.108, 0.55, 0.6292], ["H", "1a", 0.1652, 0.8715, 0.339], ["H", "1a", 0.1854, 0.4066, 0.1476], ["H", "1a", 0.2055, -0.0012, 0.7205], ["H", "1a", 0.2448, 0.701, 0.093], ["H", "1a", 0.3021, 0.4613, 0.8371], ["H", "1a", 0.3678, 0.2425, 0.8705], ["H", "1a", 0.3916, 0.2084, 0.0662], ["H", "1a", 0.3976, 0.9057, 0.4516], ["H", "1a", 0.3972, 0.8602, 0.2206], ["H", "1a", 0.4297, 0.5814, 0.3453], ["H", "1a", 0.4056, 0.8543, 0.602], ["H", "1a", 0.427, 0.6074, 0.1254], ["H", "1a", 0.4377, 0.527, 0.9682], ["H", "1a", 0.4368, 0.9452, 0.9634], ["H", "1a", 0.5332, 0.3663, 0.6624], ["H", "1a", 0.5091, 0.7845, 0.8105], ["H", "1a", 0.5982, -0.0297, 0.4871], ["H", "1a", 0.5815, 1.0122, 0.7682], ["H", "1a", 0.6301, 0.5461, 0.7031], ["H", "1a", 0.6485, 0.2812, 0.1228], ["H", "1a", 0.7022, 0.3305, 0.7463], ["H", "1a", 0.6909, 0.5081, 0.4658], ["H", "1a", 0.6964, 0.8621, 0.6803], ["H", "1a", 0.7529, 0.62, 0.1113], ["H", "1a", 0.7927, 0.7257, 0.4137], ["H", "1a", 0.7942, 0.2552, 0.9426], ["H", "1a", 0.834, 0.1928, 0.1828], ["H", "1a", 0.8343, 0.8335, 0.2156], ["H", "1a", 0.8329, 0.2536, 0.5094], ["H", "1a", 0.8951, 0.5613, 0.5035], ["H", "1a", 0.8885, 0.951, 0.8027], ["H", "1a", 0.9383, -0.0512, 0.5102], ["O", "1a", 0.0023, 0.646, 0.2284], ["O", "1a", 0.3272, 0.5962, 0.417], ["O", "1a", 0.4835, 0.414, 0.946], ["O", "1a", 0.5677, 0.1565, 0.3018], ["O", "1a", 0.5612, 0.451, 0.269], ["O", "1a", 0.6997, 0.8504, 0.225], ["O", "1a", 0.7398, 0.1445, 0.9351], ["O", "1a", 0.8623, 0.6816, 0.8291], ["O", "1a", 0.9273, 0.4406, 0.9496], ["N", "1a", 0.337, 0.1005, 0.1317], ["N", "1a", 0.3862, 0.6882, 0.0586], ["N", "1a", 0.7739, 0.6738, 0.0236]], "relaxed_in": "r²SCAN+rVV10", "starting_structure": "a measured one from the Crystallography Open Database"}, "values": {"mean_charges_e": {"C": 0.32, "H": 0.15, "O": -1.2, "N": -1.24}, "charges_of_unlike_sites_e": {"C1": -0.04, "C2": -0.04, "C3": -0.04, "C4": -0.04, "C5": -0.05, "C6": -0.01, "C7": 0.46, "C8": -0.03, "C9": 0.57, "C10": 0.0, "C11": -0.01, "C12": 0.53, "C13": 0.0, "C14": 0.41, "C15": 0.38, "C16": 1.57, "C17": -0.02, "C18": -0.01, "C19": 0.54, "C20": 0.41, "C21": 0.41, "C22": 0.45, "C23": 0.55, "C24": -0.06, "C25": 2.17, "C26": -0.04, "C27": 0.98, "C28": -0.03, "H1": 0.02, "H2": 0.05, "H3": 0.09, "H4": 0.01, "H5": 0.07, "H6": 0.07, "H7": 0.08, "H8": 0.02, "H9": 0.42, "H10": 0.02, "H11": -0.01, "H12": 0.48, "H13": 0.07, "H14": 0.05, "H15": 0.64, "H16": 0.01, "H17": 0.39, "H18": 0.61, "H19": 0.04, "H20": 0.0, "H21": 0.03, "H22": 0.04, "H23": 0.04, "H24": 0.0, "H25": 0.09, "H26": 0.02, "H27": 0.05, "H28": 0.02, "H29": 0.5, "H30": 0.06, "H31": 0.63, "H32": 0.07, "H33": 0.6, "H34": 0.05, "H35": 0.06, "H36": 0.05, "H37": 0.03, "O1": -1.22, "O2": -1.21, "O3": -1.2, "O4": -1.15, "O5": -1.25, "O6": -1.16, "O7": -1.18, "O8": -1.13, "O9": -1.28, "N1": -1.28, "N2": -1.14, "N3": -1.3}, "mean_basin_volumes_Å3": {"C": 8.5, "H": 5.5, "O": 15.2, "N": 12.9}}, "ground_state": {"method": "r²SCAN+rVV10", "program": "our DFT code", "energy_above_hull_meV_per_atom": 162, "magnetic_order": "none"}, "notes_on_the_results": {"notes": ["The basins leave out 3% of the cell, where the density is under 0.001 electrons per bohr³.", "The remaining notes are on the crystal's structure and ground state.", "Its volume ends 7% smaller than in the measured structure from which it began. The calculation leaves out thermal and zero-point expansion."]}, "run_times": {"this_property": ["Our DFT code, r²SCAN+rVV10 single point with Bader charges (77 atoms, 72 k-points): 82 s on 16 vCPUs (AMD EPYC)."]}}